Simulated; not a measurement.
{"formula": "SnGeSe3", "space_group": "P2_1/c", "property": "relaxed structure and formation energy", "method": {"name": "r²SCAN+rVV10", "program": "dft", "known_error": "On layered crystals in our tests, it missed measured formation enthalpies by 0.08 eV per atom and volumes by 1.9% on average. Its competing phases and elements may have used any of our builds. Put on one zero, their energies agreed within 0.13 meV per atom in nine of ten, but about one magnetic run in fifty ended in another state."}, "notes": ["The values with spin–orbit coupling rest on a further run, with no atom moved. All the others leave it out.", "The hull is built from a list of measured and predicted phases of these elements, in the same method. Most of those were relaxed by a learned potential and then loosely by DFT, which in a few left the potential's cell as it was.", "A label such as Se1 counts that element's sites, in the structure's order.", "The formation energy is relative to grey Sn, diamond Ge and trigonal Se.", "Our list of phases has no other structure of this formula, so none was compared."], "caution": "Some of these results are doubtful; see the notes after them.", "structure": {"cell": {"a": 7.493, "b": 10.452, "c": 7.269, "beta": 105.01}, "sites": [["Sn", "4e", 0.1272, 0.0906, 0.2505], ["Ge", "4e", 0.3201, 0.7041, 0.5055], ["Se", "4e", 0.0416, 0.683, 0.9378], ["Se", "4e", 0.2256, 0.495, 0.4031], ["Se", "4e", 0.4854, 0.2031, 0.674]], "relaxed_in": "r²SCAN+rVV10", "before_relaxation": {"source": "a calculated one from the Open Quantum Materials Database", "space_group": "P2_1/c", "cell": {"a": 7.791, "b": 10.742, "c": 7.305, "beta": 105.17}, "sites": [["Sn", "4e", 0.1176, 0.0797, 0.2671], ["Ge", "4e", 0.3184, 0.71, 0.4969], ["Se", "4e", 0.0503, 0.6732, 0.9173], ["Se", "4e", 0.2232, 0.5007, 0.4167], ["Se", "4e", 0.4841, 0.2144, 0.6846]]}}, "values": {"formation_energy_eV_per_atom": -0.365, "energy_above_hull_meV_per_atom": 7, "cohesive_energy_eV_per_atom": 3.49, "band_gap_eV": 1.05, "gap_is_direct": false, "least_direct_gap_eV": 1.3, "density_g_per_cm3": 5.17, "volume_Å3_per_atom": 27.5, "magnetic_order": "none", "formation_energy_with_spin_orbit_eV_per_atom": -0.36, "band_gap_with_spin_orbit_eV": 1.05, "least_direct_gap_with_spin_orbit_eV": 1.29, "dimensions_of_bonding": 2, "is_polar": false, "nearest_neighbours_Å": {"Ge–Se": 2.34, "Sn–Se": 2.78}, "neighbours": {"Sn": "5 Se at 2.78 to 3.30 Å [1 more Se at 3.60 Å]", "Ge": "4 Se at 2.34 to 2.41 Å [GeSe₄ tetrahedron, angles 103 to 119°]", "Se1": "1 Ge at 2.34 Å and 3 Sn (1 at 2.86, 1 at 3.02 and 1 at 3.30 Å)", "Se2": "1 Ge at 2.36 Å and 2 Sn at 2.78 and 2.95 Å", "Se3": "2 Ge at 2.40 and 2.41 Å (103° apart)"}, "shortest_distances_of_other_pairs_Å": {"Sn–Ge": 3.59, "Ge–Ge": 3.76}, "lowest_mixture_of_other_formulas": [{"formula": "GeSe2", "space_group": "I-42d", "share_of_atoms": 0.6, "formation_energy_eV_per_atom": -0.301, "structure_is_from": "the Materials Project"}, {"formula": "SnSe", "space_group": "Pnma", "share_of_atoms": 0.4, "formation_energy_eV_per_atom": -0.478, "structure_is_from": "the Materials Project"}], "energy_above_that_mixture_meV_per_atom": 7}, "notes_on_the_results": {"notes": ["DFT reaches this structure both by itself and after a learned potential has taken the relaxation's first steps. No distortion of lower symmetry was looked for, except any that an order of spins or orbitals brings, so the crystal may be unstable against one.", "Through its 5 Se, Sn shares edges with 2 Sn and 1 Ge, and corners with 4 Sn (Sn–Se–Sn 114 to 129°) and 3 Ge. Through its 4 Se, Ge shares an edge with 1 Sn, and corners with 3 Sn and 2 Ge (Ge–Se–Ge 103°).", "The strongest bonds, judged by their lengths, form layers, and the shortest contact between those is Se–Se at 3.54 Å.", "No moments survive from a start with parallel spins.", "The band gap is indirect, from the zone-boundary point k = (0.5, 0, 0) to Γ. The least direct gap lies at Γ. Here k is in the reciprocal axes of the conventional cell.", "At its size, the gap in r²SCAN+rVV10 is typically 20 to 40% too narrow, by our tests, and can be under half the real one."]}, "run_times": {"relaxation_and_ground_state": ["The learned potential PET-MAD, first guess at the structure, which DFT may not use (20 atoms): 19 s on 4 vCPUs (AMD EPYC).", "r²SCAN+rVV10 single point, 2 runs (20 atoms, 20 k-points, spin-polarised): 14 s each on 16 vCPUs (AMD EPYC).", "r²SCAN+rVV10 single point (20 atoms, 12 k-points): 15 s on 4 vCPUs (AMD EPYC).", "r²SCAN+rVV10 relaxation, 4 runs (20 atoms): from 13 s (12 k-points, 7 steps) to 30 s (20 k-points, 12 steps) on 16 vCPUs (AMD EPYC), summing to 74 s.", "r²SCAN+rVV10 single point with band energies, 2 runs (20 atoms, 20 k-points): 12 s (bands at 21 k-points) and 24 s (bands at 70 k-points) on 16 vCPUs (AMD EPYC).", "r²SCAN+rVV10+SOC single point with band energies (20 atoms, 12 k-points, bands at 14 k-points): 27 s on 16 vCPUs (AMD EPYC).", "Together these used 46 vCPU-minutes."]}}